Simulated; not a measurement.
{"formula": "BaAu2Zn6", "space_group": "P4/mmm", "property": "orbital make-up of the electronic states", "method": {"name": "r²SCAN, with Löwdin's projections of the states", "program": "our DFT code", "known_error": "In our tests on 61 crystals, our DFT code and VASP agreed within 0.05 eV on a centre and 1 point on a share nine times in ten, but another choice of orbitals often changes a share by 10 to 60% of itself, and typically moves a centre by 0.1 eV, or by 0.3 for an early metal's d and 0.7 for a metal's p."}, "notes": ["Our DFT code projects the states on free atoms' orbitals, made orthogonal by Löwdin's method, and our own script averages over energy, so counts and shares are approximate.", "A shell's centre is the mean energy of the middle 80% of its filled states, over all its element's atoms, and its marks are the means around their 10% and 90% points. Its count includes its share of the bonds, so a formally empty shell has one too.", "In our tests against measurement (in arXiv:1505.05245 and arXiv:2007.11150), r²SCAN put the d states of Zn and Cd 1.6 to 3.2 eV too high.", "Energies are from the Fermi level, and states are counted down to −12 eV, or −17 for Ba 5p and Zn 3d. A shell may have gaps between its marks, so its centre is a mean and needn't be a level. Weight in a distant band can pull a mark far out, and the centre too.", "Densities of states are of both spins, and are converged to about 5%, except beside narrow peaks and in dips. Those at the Fermi level are averaged over about 0.1 eV, so beside a steep edge they take in its tail.", "The empty d shell of Ba is projected on for the shares, and not for the counts.", "The d shell of Ba is wide enough to take in part of the neighbours' states, so its weight at the Fermi level can be too high.", "These states are calculated without spin–orbit coupling, which would split Au 5d and Ba 5p."], "caution": "Some of these results are doubtful; see the notes after them.", "structure": {"cell": {"a": 4.362, "c": 8.938}, "sites": [["Ba", "1a", 0, 0, 0], ["Au", "2h", 0.5, 0.5, 0.1624], ["Zn", "1b", 0, 0, 0.5], ["Zn", "1d", 0.5, 0.5, 0.5], ["Zn", "4i", 0, 0.5, 0.3265]], "relaxed_in": "r²SCAN", "starting_structure": "a guess, made by putting other elements into a known structure and scaling its cell"}, "values": {"filled_shells": {"Ba 5p": {"electrons_per_atom": 6.0, "centre_eV": -13.37, "lower_mark_eV": -13.5, "upper_mark_eV": -12.8}, "Au 5d": {"electrons_per_atom": 9.8, "centre_eV": -4.79, "lower_mark_eV": -6.0, "upper_mark_eV": -3.8}, "Zn 3d": {"electrons_per_atom": 10.0, "centre_eV": -7.73, "lower_mark_eV": -8.4, "upper_mark_eV": -7.2}}, "states_at_the_fermi_level_per_eV_per_atom": 0.32, "mean_states_per_eV_per_atom_in_ranges_from_the_fermi_level": {"−1.5 to 0 eV": 0.34, "−0.3 to 0 eV": 0.32, "0 to 0.3 eV": 0.32, "0 to 1.5 eV": 0.33}, "shares_at_the_fermi_level_percent": {"Ba 5d": 21, "Au 5d": 5, "Zn 3d": 1, "the rest": 73}, "states_at_the_fermi_level_per_eV_per_atom_of_its_element": {"Ba 5d": 0.61, "Au 5d": 0.066, "Zn 3d": 0.005}}, "ground_state": {"method": "r²SCAN", "program": "our DFT code", "energy_above_hull_meV_per_atom": 103, "magnetic_order": "none"}, "notes_on_the_results": {"notes": ["Within 1.5 eV of the Fermi level the density of states, per eV and atom and averaged over about 0.1 eV, is highest (0.39) at +1.15 eV. Within 1.5 eV of the Fermi level it is lowest (0.29) at the lower end of that range.", "The rest of the states lies in shells that aren't named, such as most elements' outer s, or in no orbital, as between the atoms. At the Fermi level it is so large that the named shells are a poor description. Most metals' empty p shells aren't projected on, so their neighbours' counts and shares take in part of that weight."]}, "run_times": {"this_property": ["Our DFT code, r²SCAN single point with density of states, 2 runs (9 atoms, 256 k-points, 1,800-point k-mesh for the density of states): 16 to 19 s each on 16 vCPUs (AMD EPYC).", "Of these, the runs added for the analysis of the shells (methods run: r²SCAN) used 4.3 vCPU-minutes.", "Of these, the runs added for the analysis of the Fermi level (methods run: r²SCAN) used 5.1 vCPU-minutes.", "A calculation may also rest on runs that weren't added for it."]}}